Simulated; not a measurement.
{"formula": "Lu7YO12", "space_group": "I2_12_12_1", "property": "electronic permittivity and Born charges", "method": {"name": "HSE06 perturbation theory, with the ions held, on the structure from r²SCAN", "program": "dft", "known_error": "In our tests of HSE06 on 19 crystals without moments, the electronic permittivity was typically 2% from the measured one, and at worst 35% too low."}, "notes": ["The indices and the reflectance, at normal incidence, hold well below the gap and above the vibrations, and the polarisability is by Clausius and Mossotti's relation. A single permittivity is a mean over directions, and the single index and the reflectance follow from the mean electronic permittivity. The principal indices are listed lowest first, and the birefringence is their spread.", "Tensors have x along a and y in the plane of a and b, and a Born tensor is that of the atom at its site's listed position, with a row for each direction of the field. An element's sites are numbered in the structure's order.", "The structure's stability wasn't tested in HSE06.", "The remaining notes are on the crystal's structure and ground state.", "The gap in r²SCAN is typically 20 to 30% too narrow, by our tests."], "caution": "Some of these results are doubtful; see the notes after them.", "values": {"electronic_permittivity": 3.62, "refractive_index": 1.9, "principal_refractive_indices": [1.901, 1.902, 1.902], "birefringence": 0.002, "reflectance_below_the_gap": 0.097, "electronic_polarisability_Å3_per_formula_unit": 31.2, "electronic_permittivity_tensor": [[3.62, 0, 0], [0, 3.61, 0], [0, 0, 3.62]], "born_charges_e": [{"site": "Lu1", "mean": 3.53, "tensor": [[3.37, 0, 0], [0, 3.4, 0.34], [0, 0.39, 3.82]]}, {"site": "Lu2", "mean": 3.53, "tensor": [[3.38, 0, 0], [0, 3.42, -0.34], [0, -0.4, 3.8]]}, {"site": "Lu3", "mean": 3.53, "tensor": [[3.78, 0, -0.4], [0, 3.39, 0], [-0.34, 0, 3.42]]}, {"site": "Lu4", "mean": 3.53, "tensor": [[3.76, 0, 0.36], [0, 3.42, 0], [0.3, 0, 3.42]]}, {"site": "Lu5", "mean": 3.53, "tensor": [[3.42, -0.33, 0], [-0.38, 3.8, 0], [0, 0, 3.37]]}, {"site": "Lu6", "mean": 3.69, "tensor": [[3.71, 0.48, 0.4], [0.41, 3.67, -0.45], [0.46, -0.4, 3.68]]}, {"site": "Y", "mean": 3.64, "tensor": [[3.54, 0.34, 0], [0.39, 3.86, 0], [0, 0, 3.52]]}, {"site": "O1", "mean": -2.38, "tensor": [[-2.29, 0.03, -0.21], [0.07, -2.23, 0.27], [-0.16, 0.15, -2.63]]}, {"site": "O2", "mean": -2.4, "tensor": [[-2.32, 0, -0.2], [-0.04, -2.24, -0.25], [-0.16, -0.16, -2.65]]}, {"site": "O3", "mean": -2.38, "tensor": [[-2.63, -0.17, -0.16], [-0.23, -2.3, -0.03], [-0.27, -0.07, -2.23]]}, {"site": "O4", "mean": -2.4, "tensor": [[-2.64, 0.14, -0.18], [0.18, -2.28, 0.05], [-0.29, 0.08, -2.27]]}, {"site": "O5", "mean": -2.38, "tensor": [[-2.23, -0.27, 0.07], [-0.16, -2.62, 0.16], [0.03, 0.21, -2.29]]}, {"site": "O6", "mean": -2.39, "tensor": [[-2.23, 0.26, 0.06], [0.16, -2.63, -0.17], [0.02, -0.23, -2.3]]}]}, "structure": {"cell": {"a": 10.386, "b": 10.392, "c": 10.393}, "sites": [["Lu", "4a", 0.2159, 0, 0.25], ["Lu", "4a", 0.718, 0, 0.25], ["Lu", "4b", 0.25, 0.2831, 0], ["Lu", "4b", 0.25, 0.7843, 0], ["Lu", "4c", 0, 0.25, 0.2169], ["Lu", "8d", 0.0008, 0.4998, 0.4985], ["Y", "4c", 0, 0.25, 0.7176], ["O", "8d", 0.0972, 0.1418, 0.3698], ["O", "8d", 0.0993, 0.3604, 0.8722], ["O", "8d", 0.1296, 0.4019, 0.1426], ["O", "8d", 0.1312, 0.0945, 0.6393], ["O", "8d", 0.1413, 0.1302, 0.0976], ["O", "8d", 0.1431, 0.3704, 0.5971]], "relaxed_in": "r²SCAN", "starting_structure": "a guess, made by putting other elements into another crystal's structure, and relaxing or resizing it with learned potentials"}, "ground_state": {"method": "r²SCAN", "program": "dft", "energy_above_hull_meV_per_atom": 2, "magnetic_order": "none"}, "notes_on_the_results": {"notes": ["Those differ slightly, which adds to the error of any difference between the runs, and can by itself fail a check.", "The field's k-mesh was a little too coarse. So HSE06's response is corrected by two thirds of the change that r²SCAN shows from that mesh to a converged one, since HSE06's electronic permittivity changed by about that share in our tests. Uncorrected, the mean electronic permittivity is 3.57."]}, "run_times": {"this_property": ["HSE06 single point (40 atoms, 4 k-points): 77 s on 16 vCPUs (Intel Xeon).", "HSE06 DFPT permittivity and Born charges with their ground state (40 atoms, 4 k-points): 38 min on 16 vCPUs (Intel Xeon).", "r²SCAN DFPT permittivity and Born charges with their ground state (40 atoms, 4 k-points): 4.9 min on 16 vCPUs (Intel Xeon).", "r²SCAN DFPT permittivity and Born charges with their ground state (40 atoms, 3×3×3 k-mesh, further k-points of its own for the field's response): 1.8 min on 16 vCPUs (Intel Xeon).", "Together these used 12 vCPU-hours."]}}